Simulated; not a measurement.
{"property": "core-level binding energies and their shifts (XPS)", "surface": "hydroxylated monoclinic ZrO₂(-111), with 4.5 bridging OH per nm²", "species": "SiH(NMe2)3 (tris(dimethylamino)silane), adsorbed whole. 2 of its N are each bonded to 1 Zr of the surface. Within the slab 1 Zr–O bond opened.", "structure_from": "r²SCAN+rVV10 in our DFT code relaxed it, after a search with a learned potential. It's the lowest structure found in which the adsorbate stays whole, and its reactions, which may lead lower, weren't searched for. In that functional it lies at -1.33 eV from the clean slab and the free adsorbate.", "series": ["Core levels after adsorption of the dimethylaminosilanes on hydroxylated monoclinic ZrO₂(-111), with 4.5 bridging OH per nm², changing the number of amino groups", "Core levels after adsorption of SiH(NMe2)3 on hydroxylated crystalline oxides, changing the oxide", "Core levels after adsorption of SiH(NMe2)3 on monoclinic ZrO₂(-111), changing how the surface is ended"], "slab": "The slab was cut from the bulk crystal, with 3 trilayers, of which the lowest is held. Water was split on it, at places that were sought with the learned potential PET-MAD and ranked in r²SCAN+rVV10. Its back has the same ending, which is held too. Here its cell has 31 H, 78 O, 36 Zr, Si, 6 C and 3 N in all, on 1.33 nm², which makes 0.75 of the added species per nm². Every OH bridges two Zr, whereas half of those on the like face of HfO₂ are terminal, so the two differ in their sites as well as their cation.", "definition": "A binding energy is the energy that takes one electron out of that atom's core shell, with the other electrons relaxed and the nuclei held, as in the main line of an X-ray photoelectron spectrum (XPS). It counts from the clean face's vacuum level, with the substrate's own lines held where they are on the clean face, as spectra are aligned in practice. A measured spectrum counts from the sample's Fermi level, and so lies several eV lower, so it's the distances between the lines here, the substrate's included, that compare with one. A shift is this line less the other, so that a positive one is a higher binding energy. Its initial-state part is the change in the depth of the shell's Kohn–Sham level without a hole, and its final-state part is the rest, which is negative where the hole is better screened. Satellites, multiplets and vibrations are left out.", "method": "Plane-wave PAW DFT in VASP 6.6.1, in r²SCAN, HSE06 and PBEsol, all on that one structure, with a cutoff of 450 eV, real-space projectors, Gaussian smearing of 0.05 eV, the Γ point, and the Coulomb kernel cut off across the vacuum. The PAW files are H, O, Zr_sv, Si_GW, C and N_GW. Each energy is the difference of two self-consistent total energies, with and without the hole (ΔSCF). The hole is spherical and has no spin, and the rest of the core is frozen. The runs have no spin. The electron leaves the slab. Our own classical correction turns the thin slab, with a hole in every cell, into a thick solid with one hole. It treats the hole as a charge in a layered dielectric (after Komsa and Pasquarello, Phys. Rev. Lett. 110, 095505, 2013), whose permittivity is the slab's own answer to a field in r²SCAN. With a hole the bands' fillings are held, with few or no empty bands, so VASP's warnings of too few bands and of their order are expected. The energy is minimised until a step gains under 3 meV, or for at most 16 steps (twice, if those still gain over 30), in PBEsol from the ground state's orbitals, and then in each other functional from the last one's. That aims at the state which grows out of the ground state, though where the hole pulls an empty level down, electrons can drift into it. Charges are Bader's, from critic2, and count the hole's own. They're only a rough guide to a shift, since a hole makes its atom's basin swell, and the border between two atoms of one element moves easily. So a species' gain of Bader electrons overstates what the hole draws from the slab, most of all where its atom is bonded to the surface. A bond here is a distance within about 0.4 Å of the sum of two covalent radii.", "scale": "The calculation gives only differences, so each functional is made to match one measured line of each element, which no shift depends on: Si 2p3/2 at 107.1 eV in SiH4 gas (our estimate from the 107.3 eV that Ozaki et al., 2016 give for Si 2p, which we take for the doublet's centre); N 1s at 405.52 eV in NH3 gas (as given by Jana and Herbert, 2023); C 1s at 290.84 eV in CH4 gas (as given by Wang and Chong, 2025); Zr 3d5/2 at 178.8 eV from the Fermi level in zirconium (as given by the X-Ray Data Booklet), with HSE06 made to match r²SCAN on ZrCl4 gas instead; O 1s at 539.9 eV in H2O gas (as given by Ozaki et al., 2016). ", "known_errors": "Our lab check was on OH, water and small molecules on oxides, half of them on TiO₂. r²SCAN missed 14 measured shifts between two lines of one element in one sample by 0.30 eV on average, or 11% of their mean size (HSE06 by 0.31 eV and PBEsol by 0.29 eV), and by 1.1 at most, and had the right sign in 14 of the 14 of 0.2 eV or more. It missed 4 distances between lines of unlike elements by 0.34 eV on average, or 0.16% (HSE06 by 0.26 eV and PBEsol by 0.53 eV), and by 0.5 at most. That met our own marks. It had no case like this one, with such a species on this sort of substrate, so these values' errors may be larger. A transition metal's own line in a compound is less sure: r²SCAN missed 6 measured shifts of Ti, Cr, Fe and Co between gases by 0.45 eV on average, or 18% (HSE06 by 0.30 eV). The scale of Zr is set in a metallic crystal, and carries over to other materials less well. On such scales r²SCAN's binding energies of gases were off from measurements by -0.1 to +0.1 eV for Sn, -1.2 to -0.3 eV for Ti, -1.1 to -0.3 eV for Cr, +0.3 to +0.4 eV for Fe and +0.2 to +0.9 eV for Co (at most 0.3%), and no other element was tested. A distance between such a line and another element's has that error too, and shifts between like compounds should be surer. On the molecules by which we chose the PAW files, r²SCAN's shifts differed on average from those of all-electron PySCF, whose whole core relaxes, by 0.18 eV for Si (7%; 6 molecules; 0.11 eV in the final-state part alone), 0.04 eV for N (1%; 8 molecules; 0.02 eV in the final-state part alone), 0.05 eV for C (1%; 10 molecules; 0.03 eV in the final-state part alone), 0.05 eV for Zr (2%; 4 molecules; 0.05 eV in the final-state part alone) and 0.03 eV for O (2%; 8 molecules; 0.05 eV in the final-state part alone). In tests on a few insulators and semiconductors, a line moved by 0.03 eV on average and 0.16 at most with the holes twice as far apart, at the same coverage (21 holes, in PBEsol); by 0.03 eV on average and 0.10 at most with a thicker slab (9 holes, in PBEsol); by 0.01 eV on average and 0.08 at most with a finer k-mesh (15 holes, in PBEsol); by 0.03 eV on average and 0.13 at most with a cutoff of 600 eV and exact projectors (9 holes, in r²SCAN). Between our thin slabs of one compound, the distance of the substrate's own lines from each other varies by up to about 0.4 eV (0.7 in SrTiO₃). No shift of a surface species from a free molecule was checked against measurements, and such a one also has the error of the face's vacuum level. The lines are for this coverage, and include the field of the species in the other cells. In three PBEsol tests outside metals, a quarter of the coverage moved a line by 0.14 to 0.37 eV, or 14 to 27% of the species' change to the vacuum level. A line also depends on its structure: bonds 0.02 Å shorter moved one molecule's Hf 4f by 0.22 eV.", "substrate": {"about": "Its own lines are of a hole on one atom near the clean slab's middle, which is only 5 Å under its outermost atoms, moved by their initial-state shifts to the mean of that element's atoms there.", "binding_energy_eV": {"Zr 3d5/2": {"r²SCAN": 186.1, "HSE06": 186.12, "PBEsol": 185.78}, "O 1s": {"r²SCAN": 534.66, "HSE06": 534.63, "PBEsol": 534.83}}, "standard_deviation_of_those_atoms'_levels_in_r²SCAN_eV": {"Zr": 0.05, "O": 0.22}, "electronic_permittivity_in_the_slab's_middle_in_r²SCAN": 4.9, "change_of_the_vacuum_level_from_the_clean_face's_in_r²SCAN_eV": -0.69}, "lines": [{"line": "Si 2p3/2", "atom": "Si1", "which_is": "Si in SiH(NMe2)3, bonded to H and 3 N", "atoms_like_it_with_itself": 1, "bond_lengths_ang": {"H": [1.47], "N": [1.72, 1.77, 1.78]}, "height_over_the_clean_face's_outermost_heavy_atom_ang": 1.8, "binding_energy_eV": {"r²SCAN": 106.43, "HSE06": 106.51, "PBEsol": 106.33}, "shifts": [{"from": "free SiH(NMe2)3's Si bonded to H and 3 N", "eV": {"r²SCAN": 0.27, "HSE06": 0.31, "PBEsol": 0.24}, "initial-state_part_in_r²SCAN_eV": 1.43, "final-state_part_in_r²SCAN_eV": -1.16}], "in_r²SCAN": {"bader_charge_without_and_with_the_hole_e": [2.95, 2.65], "species'_gain_of_bader_electrons_with_the_hole": 0.14, "correction_for_the_hole's_images_already_included_eV": 2.81}}, {"line": "N 1s", "atom": "N2", "which_is": "N in SiH(NMe2)3, bonded to 2 C and Si, and to Zr of the surface", "atoms_like_it_with_itself": 2, "bond_lengths_ang": {"C": [1.48, 1.49], "Si": [1.78], "surface Zr": [2.6]}, "height_over_the_clean_face's_outermost_heavy_atom_ang": 1.1, "binding_energy_eV": {"r²SCAN": 403.9, "HSE06": 403.98, "PBEsol": 404.01}, "shifts": [{"from": "free SiH(NMe2)3's N bonded to 2 C and Si", "eV": {"r²SCAN": 0.16, "HSE06": 0.2, "PBEsol": 0.1}, "initial-state_part_in_r²SCAN_eV": 1.5, "final-state_part_in_r²SCAN_eV": -1.34}], "in_r²SCAN": {"bader_charge_without_and_with_the_hole_e": [-1.5, -1.32], "species'_gain_of_bader_electrons_with_the_hole": 0.15, "range_of_the_like_atoms'_initial-state_shifts_from_this_one_eV": [0.0, 0.11], "correction_for_the_hole's_images_already_included_eV": 2.73}}, {"line": "C 1s", "atom": "C3", "which_is": "C in SiH(NMe2)3, bonded to 3 H and N", "atoms_like_it_with_itself": 6, "bond_lengths_ang": {"H": [1.09, 1.09, 1.1], "N": [1.49]}, "height_over_the_clean_face's_outermost_heavy_atom_ang": 2.0, "binding_energy_eV": {"r²SCAN": 290.54, "HSE06": 290.58, "PBEsol": 290.49}, "shifts": [{"from": "free SiH(NMe2)3's C bonded to 3 H and N", "eV": {"r²SCAN": -0.59, "HSE06": -0.56, "PBEsol": -0.63}, "initial-state_part_in_r²SCAN_eV": 0.59, "final-state_part_in_r²SCAN_eV": -1.18}], "in_r²SCAN": {"bader_charge_without_and_with_the_hole_e": [0.25, -0.8], "species'_gain_of_bader_electrons_with_the_hole": 0.12, "range_of_the_like_atoms'_initial-state_shifts_from_this_one_eV": [-0.22, 0.37], "correction_for_the_hole's_images_already_included_eV": 2.81}}, {"line": "N 1s", "atom": "N4", "which_is": "N in SiH(NMe2)3, bonded to 2 C and Si", "atoms_like_it_with_itself": 1, "bond_lengths_ang": {"C": [1.45, 1.45], "Si": [1.72]}, "height_over_the_clean_face's_outermost_heavy_atom_ang": 3.5, "binding_energy_eV": {"r²SCAN": 403.83, "HSE06": 403.87, "PBEsol": 403.95}, "shifts": [{"from": "free SiH(NMe2)3's N bonded to 2 C and Si", "eV": {"r²SCAN": 0.07, "HSE06": 0.07, "PBEsol": 0.02}, "initial-state_part_in_r²SCAN_eV": 0.94, "final-state_part_in_r²SCAN_eV": -0.87}], "in_r²SCAN": {"bader_charge_without_and_with_the_hole_e": [-1.56, -1.34], "species'_gain_of_bader_electrons_with_the_hole": 0.12, "correction_for_the_hole's_images_already_included_eV": 3.03}}, {"line": "Zr 3d5/2", "atom": "Zr5", "which_is": "surface Zr bonded to 6 O, and to N of the species", "atoms_like_it_with_itself": 1, "bond_lengths_ang": {"O": [2.04, 2.05, 2.11, 2.11, 2.22, 2.35], "species N": [2.6]}, "height_over_the_clean_face's_outermost_heavy_atom_ang": -1.5, "binding_energy_eV": {"r²SCAN": 185.92, "HSE06": 185.95, "PBEsol": 185.61}, "shifts": [{"from": "the substrate's own line", "eV": {"r²SCAN": -0.18, "HSE06": -0.18, "PBEsol": -0.17}, "initial-state_part_in_r²SCAN_eV": -0.21, "final-state_part_in_r²SCAN_eV": 0.03}], "in_r²SCAN": {"bader_charge_without_and_with_the_hole_e": [2.64, 2.69], "correction_for_the_hole's_images_already_included_eV": 2.39}}, {"line": "Zr 3d5/2", "atom": "Zr6", "which_is": "surface Zr bonded to 6 O, and to N of the species", "atoms_like_it_with_itself": 1, "bond_lengths_ang": {"O": [2.04, 2.15, 2.16, 2.18, 2.21, 2.23], "species N": [2.61]}, "height_over_the_clean_face's_outermost_heavy_atom_ang": -1.3, "binding_energy_eV": {"r²SCAN": 186.3, "HSE06": 186.36, "PBEsol": 185.95}, "shifts": [{"from": "the substrate's own line", "eV": {"r²SCAN": 0.19, "HSE06": 0.23, "PBEsol": 0.17}, "initial-state_part_in_r²SCAN_eV": 0.22, "final-state_part_in_r²SCAN_eV": -0.03}], "in_r²SCAN": {"bader_charge_without_and_with_the_hole_e": [2.65, 2.67], "correction_for_the_hole's_images_already_included_eV": 2.41}}, {"line": "O 1s", "atom": "O7", "which_is": "surface O bonded to H and Zr", "atoms_like_it_with_itself": 1, "bond_lengths_ang": {"H": [0.96], "Zr": [2.07]}, "hydrogen_bonds": ["accepted from O, 1.94 Å from the H"], "height_over_the_clean_face's_outermost_heavy_atom_ang": 0.4, "binding_energy_eV": {"r²SCAN": 535.37, "HSE06": 535.33, "PBEsol": 535.45}, "shifts": [{"from": "the substrate's own line", "eV": {"r²SCAN": 0.71, "HSE06": 0.7, "PBEsol": 0.62}, "initial-state_part_in_r²SCAN_eV": -0.3, "final-state_part_in_r²SCAN_eV": 1.01}], "in_r²SCAN": {"bader_charge_without_and_with_the_hole_e": [-1.29, -0.81], "correction_for_the_hole's_images_already_included_eV": 2.51}}], "agreement_of_the_functionals": {"shifts_whose_sign_they_agree_on": 6, "shifts_whose_sign_they_disagree_on": 0, "other_shifts_within_0.1_eV_of_zero_in_one_or_more": 1, "their_mean_span": "0.06 eV, or 19% of the shifts' mean size"}, "clean_face's_top_atoms'_binding_energies_in_r²SCAN_eV": ["O bonded to H and 2 Zr, 0.0 Å deep: 535.68", "O bonded to H and 2 Zr, 0.3 Å deep: 536.22", "Zr bonded to 7 O, 1.2 Å deep: 186.55", "O bonded to 3 Zr, 1.2 Å deep: 534.07", "Zr bonded to 6 O, 1.7 Å deep: 185.88", "O bonded to 4 Zr, 2.6 Å deep: 534.58", "Zr bonded to 7 O, 2.0 Å deep: 186.24", "O bonded to 3 Zr, 1.8 Å deep: 534.34", "O bonded to 3 Zr, 2.8 Å deep: 534.17"], "structure": {"about": "In Å, with z along the outward normal. The atoms with lines are numbered, and the rest of the species and the slab's nearest atoms follow.", "cell_ang": [[11.97, 0.0, 0.0], [-4.981, 11.115, 0.0], [0.0, 0.0, 26.0]], "atoms": ["Si1 0.00 0.00 0.00", "N2 -0.44 1.58 -0.70", "C3 -0.63 -2.57 0.26", "N4 0.16 0.10 1.71", "Zr5 -0.54 1.71 -3.29", "Zr6 -0.73 -1.70 -3.05", "O7 -3.95 -3.79 -1.41", "H 1.37 -0.32 -0.44", "C 0.61 2.51 -0.20", "C -1.74 2.15 -0.27", "H 1.60 2.07 -0.36", "H 0.49 2.72 0.87", "H 0.57 3.45 -0.76", "H -1.82 2.19 0.82", "H -2.56 1.55 -0.66", "H -1.82 3.17 -0.65", "C 1.46 0.17 2.34", "C -0.92 0.26 2.65", "H 2.26 0.05 1.61", "H 1.57 -0.61 3.10", "H 1.60 1.14 2.84", "H -0.92 -0.55 3.40", "H -1.89 0.24 2.16", "H -0.84 1.21 3.19", "C -2.52 -1.20 -0.24", "N -1.06 -1.34 -0.48", "H -2.93 -0.35 -0.76", "H -2.73 -1.11 0.84", "H -3.01 -2.11 -0.58", "H -1.10 -3.43 -0.22", "H 0.45 -2.69 0.23", "H -0.95 -2.51 1.30", "H -4.81 -3.58 -1.05", "H -4.78 -5.51 -1.72", "H 3.22 2.45 -1.42", "O 0.31 -2.44 -4.63", "O -0.95 3.69 -3.01", "O -0.57 1.36 -5.30", "Zr -3.76 -3.27 -3.41", "H -4.29 1.92 -1.74", "H 1.56 -2.05 -1.62", "O 1.47 2.34 -3.40", "O -1.83 0.12 -2.75", "O -1.65 -3.63 -2.80", "O 0.73 -0.09 -3.00", "O -2.55 -1.68 -4.31", "O 1.03 -2.69 -2.10", "O -5.35 -6.22 -2.08", "O -2.72 2.19 -4.05", "O -2.14 5.32 -1.77", "O 3.61 1.63 -1.76", "O -4.74 1.12 -2.02", "O -5.79 -3.82 -3.35", "H -2.59 6.09 -1.41", "O -3.32 -5.19 -4.13", "Zr -3.65 0.19 -3.75"]}, "run_times": ["the ground state of a slab in VASP, in PBEsol and then r²SCAN and then HSE06, with its answer to a field (155 atoms): 3,183 s on 16 vCPUs (Intel Xeon).", "a core hole of a slab in VASP, in PBEsol and then r²SCAN and then HSE06, 7 runs (155 atoms): 1,813 to 3,230 s each on 16 vCPUs (AMD EPYC, Intel Xeon)."]}